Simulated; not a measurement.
{"formula": "Cu2CdGeSe3S", "space_group": "Cm", "property": "point defect", "of": {"defect": "Se vacancy", "site": ["Se", "2a", 0.6307, 0, 0.2102]}, "method": {"name": "DD-RSH-CAM supercell at one k-point, with the atoms held where r²SCAN left them after a search in PBEsol, and corrected for its size", "program": "VASP 6.6.1, with our DFT code for the band gap and the permittivities, and pydefect 0.10.1 for the correction", "known_error": "Seven anion vacancies' levels were 0.2 eV from measured ones on average."}, "notes": ["Those differ slightly, which adds to the error of any difference between the runs, and can by itself fail a check.", "The remaining notes are on the crystal's structure and ground state.", "r²SCAN puts Cu's and Ag's filled d levels too high, so such a compound's gap is typically 0.6 to 1.1 eV too narrow, and can close."], "caution": "Some of these results are doubtful; see the notes after them.", "structure": {"cell": {"a": 8.054, "b": 8.074, "c": 6.76, "beta": 126.05}, "sites": [["Cu", "4b", 0, 0.2356, 0], ["Cd", "2a", 0.4869, 0, 0.4781], ["Ge", "2a", 0.9993, 0, 0.4831], ["Se", "2a", 0.6307, 0, 0.2102], ["Se", "4b", 0.1311, 0.2315, 0.757], ["S", "2a", 0.0929, 0, 0.2239]], "relaxed_in": "r²SCAN", "starting_structure": "a calculated one from the Open Quantum Materials Database"}, "values": {"host_band_gap_eV": 1.39, "stable_charges": [0], "further_charges_may_be_stable": true, "transition_levels": []}, "ground_state": {"method": "r²SCAN", "program": "our DFT code", "energy_above_hull_meV_per_atom": 9, "magnetic_order": "none"}, "notes_on_the_results": {"notes": ["Charges from +2 to 0 were calculated, in a supercell of 48 atoms whose images lie 10.5 Å apart. There, at one mean-value k-point, away from Γ, VASP relaxed seven defect structures with PBEsol, and then, with r²SCAN, the best at each charge that the defect held. A relaxation stops, often at its first step in the second functional, once it is predicted to gain under 4 meV more in the first or 8 meV in the second, and that gain is counted. One that runs out of steps may have up to 50 meV left. The size correction (after Kumagai and Oba) uses a static permittivity of 11.6 to 12.0 by axis, from our DFT code's perturbation theory with r²SCAN. That functional gives this crystal a direct gap of only 0.30 eV, so the permittivity is a rough one, from a coarse k-mesh that avoids the points of high symmetry. Of two sites it is on the one that is lowest at a charge of +2, by 0.08 eV in PBEsol. Its other charges were started only there, and on another site its levels may differ.", "VASP then ran DD-RSH-CAM on one of the defect's structures and on the perfect cell, with the atoms held. Those are the states that were stable in r²SCAN or might become so, and the hybrid hasn't tested any other charge. The valence-band top is the perfect cell's highest level, moved by r²SCAN's step from its k-point to the true top, and the gap of 1.4 eV is DD-RSH-CAM's by our DFT code. DD-RSH-CAM's share of exact exchange falls from 100% at short range to 9% at long range, which is the inverse of the crystal's electronic permittivity, and is half way between at 0.4 Å. In our tests DD-RSH-CAM gives Cu₂O its measured gap, but makes those of CuCl, CuBr and CuI 0.5 to 0.8 eV too wide.", "The defect is neutral at every Fermi level, with no level found in the gap. No positive state was found to be stable in the gap. No negative state was found to be stable in the gap.", "Counting from the valence-band top, the study from r²SCAN's energies, in HSE06's gap of 1.0 eV, has no level in the gap.", "At a charge of 0, its nearest Ge (at first 2.40 Å away) moves about 0.45 Å inwards, its 2 nearest Cu (at first 2.43 Å away) move about 0.55 Å outwards, and its nearest Cd (at first 2.66 Å away) moves about 0.45 Å outwards.", "No run was made at a negative charge, since the search stops where PBEsol shows no level of the defect's own for more electrons, so such a state isn't ruled out."]}, "run_times": {"this_property": ["Our DFT code, r²SCAN DFPT permittivity and Born charges with their ground state (8 atoms, 245 k-points, 1,215-point k-mesh for the density and further k-points of its own for the field's response): 3.1 min on 16 vCPUs (AMD EPYC).", "Our DFT code, RPA@r²SCAN dielectric matrix at one q-point with its ground state (8 atoms, 4 k-points, 741 empty bands, 150 eV screening cutoff): 42 s on 16 vCPUs (AMD EPYC).", "Our DFT code, DD-RSH-CAM single point (8 atoms, 80 k-points): 2.3 min on 16 vCPUs (AMD EPYC).", "Our DFT code, DD-RSH-CAM's screened stand-in single point with band energies (8 atoms, 80 k-points, bands at 1 k-point): 1.9 min on 16 vCPUs (AMD EPYC).", "Our DFT code, r²SCAN single point (8 atoms, 60 k-points): 16 s on 4 vCPUs (Intel Xeon Platinum 8175M).", "Our DFT code, HSE06 single point with band energies (8 atoms, 80 k-points, bands at 1 k-point): 80 s on 16 vCPUs (AMD EPYC).", "Our DFT code, r²SCAN single point with band energies (8 atoms, 5×5×5 k-mesh, bands at 4 k-points): 15 s on 4 vCPUs (AMD EPYC).", "Our DFT code, r²SCAN DFPT permittivity and Born charges with their ground state (8 atoms, 48 k-points): 2.5 min on 16 vCPUs (AMD EPYC).", "Our DFT code, r²SCAN DFPT Γ-point phonons with their ground state (8 atoms, 48 k-points): 15 min on 16 vCPUs (AMD EPYC).", "pydefect, finite-size charge corrections, 4 runs: 2 s each on 4 vCPUs (AMD EPYC), summing to 8 s.", "Its runs, timed or not, include those on the perfect crystal, and the semilocal search for the defect's structures."]}}